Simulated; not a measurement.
{"formula": "YZr2NiCu2Al3", "space_group": "Amm2", "property": "Bader charges", "method": {"name": "r²SCAN, with Bader's analysis of the density", "program": "our DFT code", "known_error": "In our tests on over 100 crystals, our DFT code's and VASP's mean charges of an element differed by 0.01 e in the median, and by about 0.3 e at most, in perchlorates, where our DFT code's match a calculation with all the electrons."}, "notes": ["Sites are numbered by element in the order of the structure's list, and are given only where an element's atoms differ by 0.05 e or more.", "A Bader charge is not an oxidation state: in a salt it's usually smaller, and in an alloy it also counts how the atoms share the space.", "Our own script averages the atoms' charges, and gives any maximum of the density on a bond between two like atoms of a non-metal or metalloid to those atoms.", "Electrons between the atoms, as in an electride, count as an atom's unless the density has a maximum there."], "structure": {"cell": {"a": 4.027, "b": 11.481, "c": 6.632}, "sites": [["Y", "2a", 0, 0, 0], ["Zr", "4d", 0, 0.204, 0.3856], ["Ni", "2a", 0, 0, 0.5762], ["Cu", "4e", 0.5, 0.1713, 0.0907], ["Al", "2b", 0.5, 0, 0.3524], ["Al", "4e", 0.5, 0.1221, 0.7038]], "relaxed_in": "r²SCAN", "starting_structure": "a calculated one from the Open Quantum Materials Database"}, "values": {"mean_charges_e": {"Y": 1.59, "Zr": 1.42, "Ni": -2.78, "Cu": -1.96, "Al": 0.76}, "charges_of_unlike_sites_e": {"Al1": 0.84, "Al2": 0.72}, "mean_basin_volumes_Å3": {"Y": 14.9, "Zr": 15.6, "Ni": 24.3, "Cu": 22.4, "Al": 12.7}}, "ground_state": {"method": "r²SCAN", "program": "our DFT code", "energy_above_hull_meV_per_atom": 28, "magnetic_order": "none"}, "run_times": {"this_property": ["Our DFT code, r²SCAN single point with Bader charges (9 atoms, 576 k-points): 47 s on 4 vCPUs (AMD EPYC)."]}}